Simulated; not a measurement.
{"formula": "AgGaTeS", "space_group": "I2_12_12_1", "property": "Raman spectrum", "method": {"name": "harmonic modes at Γ, from force constants by displacements in r²SCAN+rVV10, and Born charges and Raman tensors by perturbation theory in r²SCAN, with Placzek's formula for a powder's areas at 532 nm and 300 K, off resonance", "program": "The DFT code, with our own scripts for the modes, their symmetries and their areas", "known_error": "In our tests on 40 insulators, half of 110 measured Raman lines were met within 1.4%, and nine in ten within 7%; the line of largest area was the one that is measured strongest in 8 of 10 crystals (whose spectra we took from memory), and no efficiency was set against a measured one."}, "notes": ["Strongest means of largest area. Widths aren't calculated, and a narrow line may stand taller.", "A mode whose frequency is imaginary or zero has no Raman strength.", "Only a few kinds of bond are examined in naming a mode's motion, so it may also stretch others.", "A negative frequency is an imaginary one.", "The values leave out spin–orbit coupling.", "The remaining notes are on the crystal's structure and ground state.", "r²SCAN+rVV10 puts Cu's and Ag's filled d levels too high, so such a compound's gap is typically 0.6 to 1.1 eV too narrow, and can close."], "caution": "Some of these results are doubtful; see the notes after them.", "values": {"lines_allowed_by_symmetry": 21, "strongest_line_cm-1": 198, "strongest_line_percent_of_area": 32, "strongest_line_efficiency_1e-9_per_cm_per_sr": 2800, "total_efficiency_1e-9_per_cm_per_sr": 8600, "lines": [{"frequency_cm-1": -17, "symmetry": "B2", "area_percent_of_strongest": null, "kinetic_energy_and_motion": "Ag 72%, Te 16%"}, {"frequency_cm-1": 36, "symmetry": "B3", "area_percent_of_strongest": null, "kinetic_energy_and_motion": "Ag 71%"}, {"frequency_cm-1": 54, "symmetry": "B1", "area_percent_of_strongest": 3, "kinetic_energy_and_motion": "Ag 44%, Ga 28%, Te 24%"}, {"frequency_cm-1": 55, "symmetry": "A", "area_percent_of_strongest": 22, "kinetic_energy_and_motion": "Ag 80%"}, {"frequency_cm-1": 75, "symmetry": "B2", "area_percent_of_strongest": 2, "kinetic_energy_and_motion": "Te 43%, Ag 32%, Ga 25%"}, {"frequency_cm-1": 81, "symmetry": "B3", "area_percent_of_strongest": 5, "kinetic_energy_and_motion": "Ag 50%, Ga 38%"}, {"frequency_cm-1": 113, "symmetry": "B3", "area_percent_of_strongest": 3, "kinetic_energy_and_motion": "Ga 38%, Ag 31%, Te 24%"}, {"frequency_cm-1": 132, "symmetry": "A", "area_percent_of_strongest": 44, "kinetic_energy_and_motion": "Te 70%, Ag 19%"}, {"frequency_cm-1": 132, "symmetry": "B2", "area_percent_of_strongest": 10, "kinetic_energy_and_motion": "Te 61%, Ag 32%"}, {"frequency_cm-1": 134, "symmetry": "B1", "area_percent_of_strongest": 18, "kinetic_energy_and_motion": "Te 74%, Ag 23%"}, {"frequency_cm-1": 148, "symmetry": "B2", "area_percent_of_strongest": 12, "kinetic_energy_and_motion": "Ga 49%, Ag 31%, S 15%"}, {"frequency_cm-1": 187, "symmetry": "B1", "area_percent_of_strongest": 5, "kinetic_energy_and_motion": "Te 55%, Ga 37%"}, {"frequency_cm-1": 198, "symmetry": "A", "area_percent_of_strongest": 100, "kinetic_energy_and_motion": "Ga 71%, Te 15%"}, {"frequency_cm-1": 199, "symmetry": "B3", "area_percent_of_strongest": 14, "kinetic_energy_and_motion": "S 82%, Ag 16%"}, {"frequency_cm-1": 207, "symmetry": "B1", "area_percent_of_strongest": 8, "kinetic_energy_and_motion": "S 91%"}, {"frequency_cm-1": 219, "symmetry": "B2", "area_percent_of_strongest": "<1", "kinetic_energy_and_motion": "Ga 64%, Te 36%"}, {"frequency_cm-1": 225, "symmetry": "B3", "area_percent_of_strongest": "<1", "kinetic_energy_and_motion": "Ga 77%, Te 22%"}, {"frequency_cm-1": 296, "symmetry": "A", "area_percent_of_strongest": 58, "kinetic_energy_and_motion": "S 87%; stretches Ga–S"}, {"frequency_cm-1": 304, "symmetry": "B2", "area_percent_of_strongest": 4, "kinetic_energy_and_motion": "S 67%, Ga 31%; stretches Ga–S"}, {"frequency_cm-1": 325, "symmetry": "B3", "area_percent_of_strongest": "<1", "kinetic_energy_and_motion": "S 79%, Ga 21%; stretches Ga–S"}, {"frequency_cm-1": 330, "symmetry": "B1", "area_percent_of_strongest": "<1", "kinetic_energy_and_motion": "S 88%; stretches Ga–S"}], "optical_modes_by_where_symmetry_allows_them": {"Raman": "4A", "Raman and infrared": "5B1 + 6B2 + 6B3"}, "mean_electronic_permittivity": 7.97}, "structure": {"cell": {"a": 5.803, "b": 6.272, "c": 11.094}, "sites": [["Ag", "4c", 0, 0.25, 0.0898], ["Ga", "4c", 0, 0.25, 0.6168], ["Te", "4a", 0.2521, 0, 0.25], ["S", "4b", 0.25, 0.5513, 0]], "relaxed_in": "r²SCAN+rVV10", "starting_structure": "a calculated one from the Open Quantum Materials Database"}, "ground_state": {"method": "r²SCAN+rVV10", "program": "dft", "energy_above_hull_meV_per_atom": 34, "magnetic_order": "none"}, "notes_on_the_results": {"notes": ["Its lines under 50 cm⁻¹ aren't counted among the strongest, in the shares or in the efficiencies. They lie close to the laser's own line, and their areas go nearly as the inverse square of an unsure frequency. As calculated, and in percent of the strongest line above 50 cm⁻¹, the area is 2 at 36 cm⁻¹.", "In the vibration at 198 cm⁻¹, with the largest move of an atom taken as 0.1 Å, the first-order changes of length include +0.02 Å for Ga–S (2.31 Å long), +0.05 Å for Ag–S (2.58 Å long) and −0.08 Å for Ga–Te (2.59 Å long).", "With a least direct gap of only 1.12 eV in r²SCAN+rVV10, the Raman strengths are rough, and in our test a gap of 1.2 eV gave ZnO the wrong strongest line. They grow fast as a gap narrows, so any error in the gap shows in them, and a laser of 2.33 eV that is near the real gap, or above it, gives other strengths, by resonance.", "The lowest frequency is too near zero to tell whether the crystal would distort, since for such a vibration a real one under 20 cm⁻¹ can't be told from an imaginary one.", "Polar modes are given at their transverse frequencies, with only the Raman area that is scattered within about 15 cm⁻¹ of those. Their longitudinal and oblique waves scatter at other frequencies, up to 350 cm⁻¹, and are left out of the lines, the total and the shares.", "Its harmonic spectrum, by frozen waves, has a mode of 17i cm⁻¹ at Γ, so the crystal may distort at 0 K, and all of this is for the undistorted structure."]}, "run_times": {"this_property": ["r²SCAN+rVV10 finite-difference Γ-point phonons with their ground state, 2 runs (8 atoms): 68 s (128 k-points) and 2.9 min (432 k-points) on 16 vCPUs (AMD EPYC).", "r²SCAN DFPT permittivity and Born charges with their ground state (8 atoms, 128 k-points, 432-point k-mesh for the density and further k-points of its own for the field's response): 66 s on 16 vCPUs (AMD EPYC).", "r²SCAN DFPT Raman tensors and χ⁽²⁾ with their ground state (8 atoms, 4×4×4 k-mesh, 9×9×9 k-mesh for the density and further k-points of its own for the field's response): 6.2 min on 16 vCPUs (AMD EPYC).", "Together these used 3.0 vCPU-hours."]}}